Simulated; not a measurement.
{"formula": "WMoO6", "space_group": "P2_1/c", "property": "relaxed structure and formation energy", "method": {"name": "r²SCAN", "program": "dft", "known_error": "On oxides and halides in our tests, it missed measured formation enthalpies by 0.07 eV per atom and volumes by 1% on average. Its competing phases and elements may have used any of our builds. Put on one zero, their energies agreed within 0.13 meV per atom in nine of ten, but about one magnetic run in fifty ended in another state."}, "notes": ["A learned potential took the relaxation's first steps, and DFT finished it. No distortion of lower symmetry was looked for, except any that an order of spins or orbitals brings, so the crystal may be unstable against one.", "The values with spin–orbit coupling rest on a further run, with no atom moved. All the others leave it out.", "The hull is built from a list of measured and predicted phases of these elements, in the same method. Most of those were relaxed by a learned potential and then loosely by DFT, which in a few left the potential's cell as it was.", "In our tests the cohesive energies of 22 transition metals missed by 0.4 eV per atom on average, and a compound carries its elements' errors in proportion.", "A label such as O1 counts that element's sites, in the structure's order.", "The formation energy is relative to bcc W, bcc Mo and O₂ molecules."], "structure": {"cell": {"a": 5.208, "b": 5.319, "c": 9.074, "beta": 125.02}, "sites": [["W", "2a", 0, 0, 0], ["Mo", "2d", 0.5, 0, 0.5], ["O", "4e", 0.1781, 0.2167, 0.4626], ["O", "4e", 0.2476, 0.7171, 0.4626], ["O", "4e", 0.3247, 0.0095, 0.2503]], "relaxed_in": "r²SCAN", "before_relaxation": {"source": "a calculated one from the Materials Project", "space_group": "P2_1/c", "cell": {"a": 5.365, "b": 5.425, "c": 9.322, "beta": 125.1}, "sites": [["W", "2a", 0, 0, 0], ["Mo", "2d", 0.5, 0, 0.5], ["O", "4e", 0.1952, 0.2228, 0.4724], ["O", "4e", 0.2494, 0.7237, 0.4715], ["O", "4e", 0.3063, 0.006, 0.2505]]}}, "values": {"formation_energy_eV_per_atom": -2.116, "energy_above_hull_meV_per_atom": 75, "cohesive_energy_eV_per_atom": 5.95, "band_gap_eV": 0.93, "gap_is_direct": false, "least_direct_gap_eV": 0.96, "density_g_per_cm3": 6.06, "volume_Å3_per_atom": 12.87, "magnetic_order": "none", "formation_energy_with_spin_orbit_eV_per_atom": -2.109, "band_gap_with_spin_orbit_eV": 0.88, "least_direct_gap_with_spin_orbit_eV": 0.91, "dimensions_of_bonding": 3, "is_polar": false, "nearest_neighbours_Å": {"Mo–O": 1.9, "W–O": 1.9}, "neighbours": {"W": "6 O at 1.90 Å [WO₆ octahedron]", "Mo": "6 O at 1.90 Å [MoO₆ octahedron]", "O1": "1 Mo at 1.90 Å and 1 W at 1.90 Å (Mo–O–W 157°)", "O2": "1 Mo at 1.90 Å and 1 W at 1.90 Å (Mo–O–W 157°)", "O3": "1 Mo at 1.90 Å and 1 W at 1.90 Å (Mo–O–W 156°)"}, "shortest_distances_of_other_pairs_Å": {"W–Mo": 3.72}, "lowest_mixture_of_other_formulas": [{"formula": "MoO3", "space_group": "P2_1/c", "share_of_atoms": 0.5, "formation_energy_eV_per_atom": -2.069, "structure_is_from": "the Materials Project"}, {"formula": "WO3", "space_group": "Pbcn", "share_of_atoms": 0.5, "formation_energy_eV_per_atom": -2.313, "structure_is_from": "the Materials Project"}], "energy_above_that_mixture_meV_per_atom": 75}, "notes_on_the_results": {"notes": ["Through its 6 O, W shares corners with 6 Mo. Through its 6 O, Mo shares corners with 6 W.", "Another structure of this formula, one from our own calculations in space group Pmn2_1, lies 72 meV per atom below the crystal. That structure has a formation energy of −2.188 eV per atom and 13.5 Å³ per atom, and is listed with 16 atoms in its primitive cell. On its own mesh of k-points, that structure's gap is 1.9 eV in r²SCAN.", "The MoO₃ in the mixture lies 28 meV per atom below a measured form, which is in space group Pnma (COD 9014987).", "No moments survive from a start with parallel spins.", "The band gap is indirect, from a point near k = (0, 0, 0.38) to Γ. The least direct gap lies at Γ. Here k is in the reciprocal axes of the conventional cell.", "At its size, the gap in r²SCAN is typically 20 to 40% too narrow, by our tests, and can be under half the real one."]}, "run_times": {"relaxation_and_ground_state": ["The learned potential PET-MAD, first guess at the structure, which DFT may not use (16 atoms): 18 s on 4 vCPUs (AMD EPYC).", "r²SCAN single point, 2 runs (16 atoms): 12 s (60 k-points) and 15 s (48 k-points, spin-polarised) on 4 vCPUs (AMD EPYC).", "r²SCAN single point, 2 runs (16 atoms): 9 s (200 k-points) and 10 s (192 k-points) on 16 vCPUs (AMD EPYC).", "r²SCAN relaxation (16 atoms, 96 k-points, 6 steps): 8 s on 16 vCPUs (AMD EPYC).", "r²SCAN single point with band energies, 2 runs (16 atoms, 120 k-points): 10 s (bands at 53 k-points) and 11 s (bands at 180 k-points) on 16 vCPUs (AMD EPYC).", "r²SCAN+SOC single point with band energies (16 atoms, 60 k-points, bands at 14 k-points): 16 s on 16 vCPUs (AMD EPYC).", "Together these used 20 vCPU-minutes."]}}